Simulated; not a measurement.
{"formula": "Tl2ReF6", "space_group": "P-3m1", "property": "refractive index and optical absorption", "method": {"name": "r²SCAN by independent particles, moved to HSE06's gap, without excitons, local fields, phonons or spin–orbit coupling", "program": "dft", "known_error": "We have no test on magnets, and in our tests on 54 other crystals with direct gaps over 1.2 eV, it missed the refractive index measured below the gap by 3% on average."}, "notes": ["In a magnet one shift for all transitions is crude, and those within an ion's own shell, which colour many such crystals, are missing. With Tl, spin–orbit coupling could lower the edge by anything from almost nothing to about 1.2 eV, and no value from this spectrum is corrected for that. If p, d or f levels of Tl and Re form a band edge, spin–orbit coupling mixes them, which can brighten a weak or forbidden transition, though not one that parity forbids.", "Spin–orbit coupling, which is left out, may change the gap and this spectrum.", "The onsets share the error of HSE06's gap. In our one test on a magnet of a 4d or 5d metal HSE06's gap was about 2 eV wider than the measured one, and in 44 magnetic insulators of 3d metals it missed by 0.7 eV on average.", "The remaining notes are on the crystal's structure and ground state.", "With spin–orbit coupling a gap in r²SCAN is usually too narrow, so it needn't be nearer the real one than the gap without.", "The magnetic orders were compared without spin–orbit coupling, which is strong on Re, and can change which is lowest.", "r²SCAN can choose the wrong magnetic order, or give one to a crystal that really has none."], "caution": "Some of these results are doubtful; see the notes after them.", "structure": {"cell": {"a": 6.037, "c": 4.738}, "sites": [["Tl", "2d", "1/3", "2/3", 0.3005], ["Re", "1a", 0, 0, 0], ["F", "6i", 0.1579, 0.8421, 0.7755]], "relaxed_in": "r²SCAN", "starting_structure": "a calculated one, made by putting other elements into a structure from the Materials Project or the Crystallography Open Database and relaxing it with the learned potential PET-OMat"}, "values": {"refractive_index_at_long_wavelengths": 1.76, "electronic_permittivity": 3.1, "refractive_index_at_589_nm": 1.79, "refractive_index_at_589_nm_by_polarisation": {"across c": 1.8, "along c": 1.77}, "birefringence_at_long_wavelengths": 0.031, "birefringence_at_589_nm": 0.033, "abbe_number": 43, "onset_of_direct_absorption_at_1_per_μm_eV": 4.12, "onset_above_band_gap_eV": 0.08, "onset_of_direct_absorption_at_10_per_μm_eV": 6.65, "direct_absorption_at_589_nm_per_μm": 0, "efficiency_of_an_ideal_solar_cell_0.5_μm_thick_by_direct_absorption_percent": 0.0}, "ground_state": {"method": "r²SCAN", "program": "dft", "energy_above_hull_meV_per_atom": 0, "magnetic_order": "antiferromagnetic"}, "notes_on_the_results": {"notes": ["Every transition is moved up by 1.42 eV, which makes the least direct gap 4.06 eV, as in HSE06. The band gap in HSE06 is 4.04 eV, and without phonons nothing is absorbed between the two.", "The transition across r²SCAN's least direct gap is forbidden or nearly so: its Kane energy 2|p|²/m is under 0.01 eV. The first transition at that point whose mean Kane energy is 1 eV or more lies 3.02 eV higher.", "The polarisations' onsets lie close together: their spread, from where one reaches 1 per μm to where all do, is 0.06 eV.", "Up to 11 eV, the mean ε₂, smoothed by 0.1 eV, has peaks of 4.2 at 7.6 eV, 6.2 at 8.5 eV, 4.6 at 9.6 eV and 3.9 at 10.8 eV.", "The order of its spins splits polarisations that the given structure makes alike, so the spread of the onsets is unsure, and the birefringence may owe something to that order.", "The remaining notes are on the crystal's structure and ground state.", "Without a U, the gap in r²SCAN of a compound with moments on an open d shell can be several times too narrow."]}, "run_times": {"this_property": ["HSE06 single point with band energies (18 atoms, 30 k-points, bands at 6 k-points, spin-polarised): 60 s on 16 vCPUs (AMD EPYC).", "r²SCAN single point with independent-particle optics (18 atoms, 144 k-points, 154 bands, k·p interpolation between the k-points, spin-polarised): 83 s on 16 vCPUs (AMD EPYC).", "r²SCAN single point with independent-particle optics (18 atoms, 144 k-points, 1 k-point for the optics, 41 empty bands, spin-polarised): 48 s on 16 vCPUs (Intel Xeon).", "Together these used 51 vCPU-minutes."]}}